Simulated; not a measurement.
{"material": "TiZn₃ on AlN(0001)", "family": "contacts to nitride semiconductors", "design": {"semiconductor": "AlN", "face": "(0001)", "contact": "TiZn3"}, "name": "TiZn₃ on AlN(0001)", "semiconductor": "AlN", "semiconductor_face": "(0001)", "contact": "TiZn3", "contact_structure": "relaxed from COD 1527931", "contact_space_group": "Pm-3m", "spin": "none, so any magnetic order is left out", "terminating_element": null, "segregated_element": null, "method": "Periodic cells of alternating semiconductor and contact, each with two interfaces and its own orientation of the contact, which takes the strain. The learned potential PET-MAD chose each cell's endings and arrangement. Our DFT code then relaxed all but the semiconductor's middle in r²SCAN (PAW, 480 eV). A barrier joins r²SCAN's Fermi level to the bulk's HSE06 band edges through the electrostatic potential in that middle, with spin–orbit coupling in the valence edge. It is the named face's, and the interface energy is the mean of that face's and the opposite one's. The interface energy is against the bulk semiconductor and the strained contact, whose strain energy is the learned potential's, at the chemical potentials given, which are in the middle of any range that is left free, and against the pure element for any added atoms. That with no reservoir has each cell at the potentials that favour it least, of those that the two crystals allow. A relaxation has settled once its forces are under 0.12 eV/Å and the next step promises under 0.03 eV, or once they are under 0.35 eV/Å and two steps have gained under 0.03 eV.", "check_against_measurements": {"summary": "This method failed its comparison with measurements on such contacts. Against published electron barriers of 13 contacts on GaN and AlN, it was 1.16 eV off (root mean square), though studies of n-type and p-type layers differ by more than that among themselves. Within one study, the difference between two contacts was 1.00 eV off, which is worse than the 0.42 eV of predicting none. AlGaN₂, BN, most compounds and interface energies are unchecked. That comparison came before the search was made to favour stoichiometric faces, and a rerun of most of its cases was still worse than predicting none. The calculated gaps of GaN and AlN are 3.15 and 5.61 eV, against a measured 3.43 (Liu et al., MRS Proceedings) and 6.02 (Physical Review B 82, 075208, 2010). So these values are this method's, and aren't known to be a real contact's.", "properties": {}}, "notes": ["with one cell, the barrier is that of the arrangement found, and another search could give a different one", "on this polar face the barrier is rough, as the potential's slope in the semiconductor's middle is followed in a straight line to the face", "every interface is clean and at 0 K; the search lets the outer 3 to 4 Å of each crystal mix, which for a reactive metal can take up most or all of the contact, as that may be only 11 Å thick", "the search is short and can miss the lowest arrangement, and the barriers have no image lowering or band bending", "the k-mesh is shifted to leave out the zone's centre, so states at a band's very edge aren't sampled; a negative barrier means that the Fermi level lies in the band, and its size is rough", "VASP supplied the band edges' small steps from the k-mesh to the true extrema, and the spin–orbit shift", "in choosing the cells, any more or less N than a stoichiometric face has was priced at whichever end of the semiconductor's range of chemical potentials favours it least", "the search could add or remove outer atoms, so the element that meets the contact needn't be the one that usually ends this face"], "electron_barrier_eV": 2.65, "hole_barrier_eV": 2.95, "hse06_band_gap_eV": 5.61, "interface_energy_J_per_m2": 1.66, "interface_energy_with_no_reservoir_J_per_m2": 1.81, "values_are": "means over the cells", "cells_without_a_result": 0, "barrier_standard_error_eV": 0.27, "barrier_standard_error_is": "from the 0.27 eV by which such a contact's cells usually scatter", "chemical_potentials_against_the_elements_eV": {"Al": -1.63, "N": -1.63, "Ti": -0.45, "Zn": -0.15}, "cells": [{"contact_face": "(111)", "contact_strains_percent": [-1.9, -1.9], "area_angstrom2": 25.1, "formula": "Al27N27Ti5Zn18", "electron_barrier_eV": 2.65, "hole_barrier_eV": 2.95, "interface_energy_J_per_m2": 1.66, "rough_electron_barrier_at_the_opposite_face_eV": 3.24, "k_mesh": [6, 6, 1], "largest_force_eV_per_angstrom": 0.025, "relaxation_settled": true, "thickest_mixed_layer_angstrom": 0.0, "contact_atoms": 23, "contact_atoms_over_3.6_angstrom_from_the_semiconductors": 16, "structure_from_the_learned_potential": {"lattice_angstrom": [[0.0, 5.38, 0.0], [-4.659, -2.69, 0.0], [-1.542, -0.909, 36.068]], "species": ["Ti", "Zn", "Zn", "Zn", "Zn", "Zn", "Zn", "N", "N", "N", "Al", "Al", "Al", "N", "N", "N", "Al", "Al", "Al", "N", "N", "N", "Al", "Al", "Al", "N", "N", "N", "Al", "Al", "Al", "N", "N", "N", "Al", "Al", "Al", "N", "N", "N", "Al", "Al", "Al", "N", "N", "N", "Al", "Al", "Al", "N", "N", "N", "Al", "Al", "Al", "N", "N", "N", "Al", "Al", "Al", "Ti", "Zn", "Zn", "Zn", "Zn", "Zn", "Zn", "Ti", "Zn", "Zn", "Ti", "Zn", "Zn", "Zn", "Ti", "Zn"], "cartesian_positions_angstrom": [[-4.664, 0.887, -14.365], [-2.31, -0.47, -14.348], [-4.66, -1.775, -14.353], [-2.36, 2.223, -14.349], [-3.342, 0.14, -12.176], [-0.015, 5.099, -12.179], [-1.317, 2.808, -12.179], [-1.554, 2.684, -10.241], [-3.104, -0.002, -10.241], [-0.003, -0.002, -10.243], [-4.659, -0.906, -9.661], [-3.102, 1.794, -9.66], [-1.559, -0.898, -9.66], [0.0, 1.79, -7.77], [-1.554, -0.897, -7.77], [-3.104, 1.793, -7.77], [-3.107, -0.001, -7.17], [-0.0, -0.002, -7.169], [-1.552, 2.689, -7.17], [-3.106, -0.001, -5.275], [-0.0, -0.002, -5.275], [-1.553, 2.689, -5.275], [-0.0, 1.792, -4.678], [-1.554, 4.482, -4.678], [-3.106, 1.792, -4.678], [0.0, 1.793, -2.781], [-1.553, 4.483, -2.781], [-3.106, 1.793, -2.781], [-3.106, 0.0, -2.193], [0.0, 0.0, -2.193], [-1.553, 2.69, -2.193], [-3.106, 0.0, -0.294], [0.0, 0.0, -0.294], [-1.553, 2.69, -0.294], [0.0, 1.793, 0.294], [-1.553, 4.483, 0.294], [-3.106, 1.793, 0.294], [0.0, 1.793, 2.193], [-1.553, 4.483, 2.193], [-3.106, 1.793, 2.193], [-3.106, 0.0, 2.781], [0.0, 0.0, 2.781], [-1.553, 2.69, 2.781], [-3.106, 0.0, 4.694], [-0.0, 0.0, 4.685], [-1.553, 2.69, 4.692], [-0.001, 1.789, 5.262], [-1.549, 4.485, 5.262], [-3.109, 1.797, 5.262], [-0.002, 1.784, 7.178], [-1.543, 4.488, 7.178], [-3.113, 1.802, 7.178], [-3.106, 0.002, 7.725], [-1.553, 2.692, 7.735], [0.0, 0.002, 7.76], [-3.108, 0.001, 9.618], [-1.554, 2.692, 9.644], [-0.001, 0.001, 9.739], [-4.65, -0.869, 10.254], [-3.088, 1.772, 10.254], [-1.583, -0.898, 10.255], [-4.65, 2.681, 12.622], [0.004, 2.665, 12.7], [-2.332, 1.348, 12.699], [-2.303, 4.025, 12.701], [-3.863, -1.364, 14.92], [-1.538, -0.004, 14.922], [-3.882, 1.327, 14.921], [-1.542, 2.675, 14.983], [-0.764, 1.322, 17.202], [-0.761, 4.023, 17.203], [-3.095, -0.016, 17.182], [-3.099, 2.676, 17.204], [-2.326, 4.019, 19.452], [-2.319, 1.32, 19.452], [-4.649, 2.672, 19.47], [-4.642, -0.013, 19.452]]}, "structure_relaxed_in_r2scan": {"lattice_angstrom": [[0.0, 5.38, 0.0], [-4.659, -2.69, 0.0], [-1.538, -0.873, 36.057]], "species": ["Ti", "Zn", "Zn", "Zn", "Zn", "Zn", "Zn", "N", "N", "N", "Al", "Al", "Al", "N", "N", "N", "Al", "Al", "Al", "N", "N", "N", "Al", "Al", "Al", "N", "N", "N", "Al", "Al", "Al", "N", "N", "N", "Al", "Al", "Al", "N", "N", "N", "Al", "Al", "Al", "N", "N", "N", "Al", "Al", "Al", "N", "N", "N", "Al", "Al", "Al", "N", "N", "N", "Al", "Al", "Al", "Ti", "Zn", "Zn", "Zn", "Zn", "Zn", "Zn", "Ti", "Zn", "Zn", "Ti", "Zn", "Zn", "Zn", "Ti", "Zn"], "cartesian_positions_angstrom": [[-4.658, 0.891, -14.373], [-2.296, -0.475, -14.306], [-4.664, -1.762, -14.305], [-2.369, 2.214, -14.304], [-3.326, 0.162, -12.164], [-0.028, 5.101, -12.16], [-1.3, 2.799, -12.162], [-1.552, 2.688, -10.227], [-3.105, 0.002, -10.227], [-0.002, 0.001, -10.227], [-4.658, -0.902, -9.661], [-3.101, 1.798, -9.661], [-1.559, -0.894, -9.661], [0.001, 1.793, -7.756], [-1.554, -0.897, -7.756], [-3.106, 1.795, -7.756], [-3.106, 0.001, -7.172], [-0.001, 0.0, -7.172], [-1.553, 2.69, -7.172], [-3.107, 0.0, -5.269], [0.0, -0.0, -5.269], [-1.553, 2.69, -5.269], [-0.0, 1.793, -4.683], [-1.553, 4.484, -4.683], [-3.106, 1.793, -4.683], [0.0, 1.793, -2.781], [-1.553, 4.483, -2.781], [-3.106, 1.793, -2.781], [-3.106, 0.0, -2.193], [0.0, 0.0, -2.193], [-1.553, 2.69, -2.193], [-3.106, 0.0, -0.294], [0.0, 0.0, -0.294], [-1.553, 2.69, -0.294], [0.0, 1.793, 0.294], [-1.553, 4.483, 0.294], [-3.106, 1.793, 0.294], [0.0, 1.793, 2.193], [-1.553, 4.483, 2.193], [-3.106, 1.793, 2.193], [-3.106, 0.0, 2.781], [0.0, 0.0, 2.781], [-1.553, 2.69, 2.781], [-3.105, -0.002, 4.688], [0.001, -0.002, 4.677], [-1.552, 2.688, 4.686], [0.0, 1.786, 5.269], [-1.547, 4.483, 5.269], [-3.109, 1.794, 5.269], [0.0, 1.779, 7.172], [-1.541, 4.483, 7.172], [-3.113, 1.796, 7.172], [-3.104, -0.004, 7.74], [-1.551, 2.686, 7.749], [0.002, -0.004, 7.784], [-3.103, -0.006, 9.618], [-1.551, 2.684, 9.636], [0.003, -0.005, 9.741], [-4.65, -0.869, 10.27], [-3.08, 1.764, 10.272], [-1.58, -0.913, 10.27], [-4.652, 2.683, 12.616], [-0.008, 2.667, 12.702], [-2.344, 1.353, 12.705], [-2.298, 4.034, 12.703], [-3.881, -1.351, 14.918], [-1.56, 0.007, 14.909], [-3.886, 1.334, 14.912], [-1.556, 2.69, 15.007], [-0.776, 1.334, 17.212], [-0.754, 4.059, 17.202], [-3.104, 0.009, 17.183], [-3.124, 2.702, 17.206], [-2.337, 4.04, 19.446], [-2.324, 1.339, 19.458], [-4.658, 2.693, 19.502], [-4.648, 0.013, 19.449]]}}], "notes_on_the_results": {"notes": ["the search could add or remove atoms at the chemical potentials given, as if from a reservoir, and the interface energy includes what that gained; had the two crystals been their only source, with pure elements left over, the same cells would give 1.81 J/m², or less if those elements reacted in turn"]}, "run_times": ["structure search with the learned potential PET-MAD, 2 runs (77 to 131 atoms): 457 to 867 s each on 16 vCPUs (AMD EPYC).", "r²SCAN relaxation in our DFT code (77 atoms): 183 s on 16 vCPUs (AMD EPYC).", "r²SCAN single point in our DFT code (77 atoms): 451 s on 16 vCPUs (Intel Xeon)."]}